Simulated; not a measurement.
{"formula": "La3NpO7", "space_group": "P-1", "property": "refractive index and optical absorption", "method": {"name": "r²SCAN by independent particles, moved to HSE06's gap, without excitons, local fields, phonons or spin–orbit coupling", "program": "dft", "known_error": "We have no test on magnets, and in our tests on 54 other crystals with direct gaps over 1.2 eV, it missed the refractive index measured below the gap by 3% on average."}, "notes": ["Spin–orbit coupling, which is left out, splits a partly filled f shell, and may change the gap and this spectrum markedly.", "The onsets share the error of HSE06's gap. We have no test on such magnets, and in our tests on four magnetic dioxides of actinides HSE06 missed the measured gap by 0.3 eV on average.", "Coordinates of k are in the reciprocal axes of the conventional cell.", "The remaining notes are on the crystal's structure and ground state.", "A partly filled 5f shell has several states in r²SCAN, and a calculation can end in one that is up to 0.1 eV per atom above the lowest, with another gap and another ranking of the magnetic orders.", "The ground state's moments on neptunium are the spins alone, without the orbital moments that spin–orbit coupling brings. The real moments on neptunium, and their order, may be quite different, or they may vanish.", "r²SCAN puts the filled 5f levels of neptunium too high and the empty ones too low, so the real gap may be much wider than r²SCAN's, as it was by 1.5 to 2 eV in our tests of three dioxides.", "r²SCAN can choose the wrong magnetic order, or give one to a crystal that really has none."], "caution": "Some of these results are doubtful; see the notes after them.", "structure": {"cell": {"a": 6.821, "b": 6.837, "c": 8.097, "alpha": 89.67, "beta": 72.98, "gamma": 81.49}, "sites": [["La", "2i", 0.002, 0.5379, 0.2506], ["La", "2i", 0.4669, 0.2686, 0.378], ["La", "2i", 0.494, 0.2529, 0.8851], ["Np", "1a", 0, 0, 0], ["Np", "1b", 0, 0, 0.5], ["O", "2i", 0.0637, 0.2793, 0.0169], ["O", "2i", 0.0805, 0.2937, 0.453], ["O", "2i", 0.0941, 0.8787, 0.2245], ["O", "2i", 0.3095, 0.9294, 0.4675], ["O", "2i", 0.3454, 0.9362, 0.8837], ["O", "2i", 0.3627, 0.4479, 0.1513], ["O", "2i", 0.3618, 0.4362, 0.6675]], "relaxed_in": "r²SCAN", "starting_structure": "a guess, made by putting other elements into another crystal's structure, and relaxing or resizing it with learned potentials"}, "values": {"refractive_index_at_long_wavelengths": 1.99, "electronic_permittivity": 3.94, "refractive_index_at_589_nm": 2.02, "refractive_index_at_589_nm_by_polarisation": {"nearly perpendicular to the ab plane": 1.99, "at 40° from b": 2.02, "at 31° from a": 2.05}, "birefringence_at_long_wavelengths": 0.064, "birefringence_at_589_nm": 0.061, "abbe_number": 36, "onset_of_direct_absorption_at_1_per_μm_eV": 3.67, "onset_above_band_gap_eV": 0.48, "onset_of_direct_absorption_at_10_per_μm_eV": 5.64, "direct_absorption_at_589_nm_per_μm": 0, "efficiency_of_an_ideal_solar_cell_0.5_μm_thick_by_direct_absorption_percent": 1.0}, "ground_state": {"method": "r²SCAN", "program": "dft", "energy_above_hull_meV_per_atom": 0, "magnetic_order": "ferromagnetic", "kind_of_order_is_decided_in_this_method": false}, "notes_on_the_results": {"notes": ["Every transition is moved up by 2.07 eV, which makes the least direct gap 3.19 eV, as in HSE06. That is also its band gap.", "The transition across r²SCAN's least direct gap, at the zone-boundary point k = (0, 0.5, 0), is forbidden or nearly so: its Kane energy 2|p|²/m is under 0.01 eV. No transition at that point up to 3.0 eV higher has a mean Kane energy of 1 eV.", "Direct absorption that is under 1 per μm, but can still matter in a thick piece, begins at the least direct gap of 3.19 eV.", "Some polarisation reaches 1 per μm at 3.41 eV, but from 3.47 to 3.64 eV none does, and only at 5.27 eV do they all. The first polarisation lies at 17° from c and the last at 35° from c, 51° apart. In between, the strongest absorption falls back to 0.13 per μm, at 3.53 eV.", "Up to 10 eV, the mean ε₂, smoothed by 0.1 eV, has peaks of 0.42 at 4.0 eV and 5.1 at 8.9 eV.", "Sunlight (AM1.5G) offers 1.1 mA/cm² above the band gap of 3.19 eV, of which a film 500 nm thick on a mirror, with no reflection at its front, absorbs 0.4. With only the radiative loss of a perfect absorber with that gap, a film's efficiency would be 1.0%. That is as uncertain as the absorption near the edge.", "The shift exceeds the gap that it corrects, so the strength of the absorption near the edge is uncertain. Where that absorption is strong, the index is uncertain too, even at long wavelengths. In a magnet one shift for all transitions is crude, and those within an ion's own shell, which colour many such crystals, are missing. With Np, spin–orbit coupling could lower the edge by anything from almost nothing to about 1.2 eV, and no value from this spectrum is corrected for that. If p, d or f levels of Np form a band edge, spin–orbit coupling mixes them, which can brighten a weak or forbidden transition, though not one that parity forbids, and can shrink the spread between polarisations. r²SCAN misplaces the f levels of La and Np, so the transitions from or to them are unreliable.", "A weaker band lies below the main absorption, and the onset at 1 per μm may be either's.", "The remaining notes are on the crystal's structure and ground state.", "The magnetic order is undecided, since the lowest states are too close to rank with confidence.", "The gap depends on the order: in r²SCAN and on the same k-points, another state, with opposed spins and no net moment, has a gap that is 0.08 eV wider."]}, "run_times": {"this_property": ["HSE06 single point with band energies, 2 runs (22 atoms, 3×3×3 k-mesh, bands at 7 k-points, spin-polarised): 18 to 31 min each on 16 vCPUs.", "PBEsol+U single point, 2 runs (22 atoms, 12 k-points, spin-polarised): 49 to 91 s each on 4 vCPUs (Intel Xeon).", "PBEsol+U search for the lowest filling of the orbitals (22 atoms, 12 k-points, spin-polarised, light settings): 4.1 min on 4 vCPUs (Intel Xeon).", "r²SCAN single point with independent-particle optics, 2 runs (22 atoms, 144 k-points, spin-polarised): 3.2 min (1 k-point for the optics, 126 empty bands) and 15 min (169 empty bands, k·p interpolation between the k-points) on 16 vCPUs (AMD EPYC).", "Together these used 18 vCPU-hours."]}}